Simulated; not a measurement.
{"film": "Mo5Si3", "face": "Mo₅Si₃(110)", "precursor": "Mo(PF3)6", "co_reactants": ["SiH4", "H2"], "about": "A calculated cycle of thermal atomic layer deposition (ALD), in growth on one face of the film itself, so it says nothing of nucleation on another material. Its values are calculated, and use a measurement only where they say so. The precursor and the process may never have been tried, and volatility wasn't calculated. * marks an adsorbed species, (g) a gas and (s) a solid. Formulas show which atoms are joined, and no multiple bonds.", "caveat": "In rev-vdW-DF2's tests of this slab with Cl, CO and an adatom, a finer k-mesh than the energies' moved an energy of adsorption by up to 0.01 eV (0.7%), a wider cell (where the site was the same) by 0.010 eV (0.5%), and more held layers by 0.11 eV (5.8%), where the percentages are of those energies' mean size.", "conditions": "Mo(PF3)6 at 10 Pa for 2 s, then SiH4 at 100 Pa for 10 s, then H2 at 100 Pa for 10 s, each followed by 5 s in vacuum.", "method": {"slab": "The slab was cut from the crystal at rev-vdW-DF2's lattice (a = 9.661, c = 4.905 Å), and is 6.8 Å thick, with its lowest 39% of atoms held and Si outermost. In rev-vdW-DF2 it had the lowest surface energy of 18 endings of 3 low-index faces that aren't polar, each in its smallest cell, at chemical potentials midway between those of the film's equilibria with its two neighbouring solids.", "dft": "Plane-wave PAW DFT in our DFT code. Each adsorbed fragment and each step was calculated alone on a slab about 11 to 14 Å wide. Learned potentials proposed poses and paths, and rev-vdW-DF2 gave the structures and the adsorbates' harmonic vibrations. r²SCAN+rVV10, optB88-vdW and RPBE are single points on those. optB88-vdW is close kin to rev-vdW-DF2, so their agreement shows little. RPBE has no dispersion, and can leave a molecule unbound on those structures, which acts as a false barrier to its landing, so its kinetics means little for bulky precursors.", "network": "The steps were listed by rule: the loss of each ligand, the scissions of small fragments, chosen transfers of H and of ligands, and the ways to volatile products. A step outside that list may be faster. A metal complex or silane that any of our cycles doses is taken only in the pose in which it lands, even where a step makes it on the face. Some have a form that is lower by 0.2 to about 2 eV, so such a step can be far too slow.", "rates": "Harmonic transition-state theory, on the adsorbates' own modes less a saddle's lowest, with those under 50 cm⁻¹ raised to that, and ideal gases with their full entropy. There's no tunnelling, and equivalent paths count once. Diffusion and a molecule's landing in its adsorbed state are assumed to have no barrier. An atom joins or leaves a solid, with no barrier, as a bare adatom. On a flat face a lone one usually lies well above the solid, so the last ligand may leave more easily at a real step or island. A metal atom can also do so with one of the face's O, as at a kink, and in a further run with one halogen. Either can give etching, which may or may not be real. Where DFT's layers of a compound film's own elements, or of Al or Zn, gather into islands, atoms also pass straight between those and the solids, which can speed etching as well as growth, though a step's values are a lone adatom's. Other atoms first have to leave theirs.", "simulation": "Our own mean-field rate equations, with 15 sites a nm² and nothing fitted to measurements, ran from the clean face for up to 100 cycles. Residues can go on building up for thousands, so even a growth that isn't marked as still changing may later fall, or stop. By-products never return, one with a metal, Si or B but no C or H leaves no faster than its vapour pressure in that functional allows (where it isn't also a reactant, and the calculated solids and 100 Pa of O2 can make it up; RPBE's is often many powers of ten above the others', and can give false etching), and the face keeps its structure. In a cycle, residues stay on top and block the face, and a solid that their chemical potentials favour is only noted. The precursor was also run by itself, on the steps that all its cycles on this face share, and once more with its metal's carbides, nitrides, oxides and phosphides free to grow and one atomic layer of the film within reach. Any carbon of its own can also become graphite, with no barrier, in a third such run, and in no other. In those three its own O, and its N except on a nitride, are crowded as its other fragments are. No other solid has a surface of its own, so the model can miss the growth of an oxide that ends a real window. The cycles ended sooner only where they repeated exactly, or were very slow to integrate. Any others are marked as still changing if their deposit varied by over 5% plus 0.005 atoms a nm² in the last 30, unless they swing. A swing's mean can depend on the time steps. The metal and each calculated compound of the film's two elements can grow, with no barrier to nucleation or to mixing, though a bare metal atom reaches a compound only through its pure solid, and one atomic layer of the earlier film can react in each cycle, or in the whole of a reactant's run by itself. Many windows rest on that depth. Si or B that nothing takes up stays adsorbed, so its dose limits itself by assumption. Bare foreign adatoms that are under 1e-20 a site name no solid, unless the face also holds islands of them, or bare carbon chains.", "crowding": "A fragment's binding weakens as in DFT's layers of it, or of one with the same two or more atoms other than H, and steeply beyond the densest, which a small cell can make too sharp for a large ligand. Any other, and NH3, is raised by the layer's spreading pressure times its van der Waals footprint, and if it's volatile by at most its binding. Any attraction in DFT's layers is left out, unless single atoms gather into islands. A gas with a calculated vapour pressure counts as volatile above 1e-4 Pa, a sharp switch that can itself start or stop the growth. Only this cycle's own layers lend their curves, so another cycle on this face may crowd the same fragment differently. A molecule that may lie on top of the layer takes almost no room, so one that evaporates slowly can pile up past a layer. A metal complex's saddle is raised as its reactants are, and any other by the mean of its two sides. There are no hydrogen bonds between unlike species, so NH3 and H2O are hindered too much. In 5678 of our rev-vdW-DF2 calculations of a fragment or a saddle in a layer of another, made after this rule was chosen, the mean rise was 0.52 eV, and 0.80 eV by this rule, whose mean error was 0.50 eV (77% of the rises' mean size). 40% of those layers were of O, CO, Cl or F, and 75% on pure metals. A full layer can jam, since a step's products need their whole size in it, which can give a false lack of growth. Growth can be very sensitive to those sizes: making one residue 7% smaller cut one cycle's a hundredfold, and giving fragments that differ only in H their own sizes, in place of one, moved some onsets by over 200 K, in several functionals alike. The model also assumes that H crowds only H, that bare metal atoms crowd only each other, that a co-reactant's own O, N, halogen, Si, B, Al or Zn species crowd only each other (but for O beside a halide or oxide precursor), and that all the rest crowd each other. In DFT's layers those groups do crowd each other. The assumption stands in for a real layer's defects and for reactions on top of it, so the groups' amounts can add up to more than a real face holds. One further run has a single group."}, "checks_against_measurements": ["This model missed our pass mark against published processes (70% of each outcome right, and temperatures within 50 K, better than guessing their median and 75% in order). So did an earlier version, whose cases guided its changes. It ran at its own doses, on flat faces, and is fitted to no case, but wasn't built blind to any. Growth counted, self-limited or not, at any temperature that the paper tried, unless one foreign solid stayed favoured. The figures are rev-vdW-DF2's. Its new cases are too few for a pass. Of 6 processes that grew the metal, it grew it in 3, but all of those are just old cases with one more dose. In 6 that grew an oxide or a nitride, it grew no metal, but nothing else either. For 7 precursors, its temperatures of decomposition were a mean 219 K from the published ones (42% of the absolute temperature; +162 K with its sign), or 120 K (23%; +40 K) if their carbon can become graphite, against 85 K for guessing their median. Many of the published ones are only upper bounds, and one is disputed. On the old cases, which are no test of the changes, it grew the metal in 19 of the 24 that did (RPBE in 4, and rev-vdW-DF2 in 2 if every adsorbate crowds every other), and wrongly in 3 of the 11 that didn't. It was off by 78 K (16%; +58 K) in 18 lowest reported temperatures of growth, against 47 K for guessing, and by 267 K (50%; +255 K) in 8 of decomposition, or 126 K (24%; +37 K) with graphite, against 86 K. Temperatures outside 50 to 650 °C count as those ends, and without graphite 9 of the 15 precursors didn't decompose below 650 °C. Most of the processes that grew the metal burn the ligands of Ru, Rh or Ir, and none confirms the model's growth from a chloride, or of a silicide or an aluminide.", "The model also missed our pass mark on published processes for Co, Cu, Ni, Pt, W and four nitrides, with no silicide or aluminide among them. They were listed beforehand, but the model was then changed after runs on closely related cycles, and a few weren't calculated. In rev-vdW-DF2 it grew the metal in 13 of 15 that did (7 if every adsorbate crowds every other, and 4 in RPBE), though two of those were only a Cu precursor's own decomposition. The count stayed at 13 until more of nitrogen's steps were added, which made it 14, but that came after these results had been seen, so the gain is no test. It grew the metal in just 2 of 12 more that had been set aside as poorer tests. It grew a conducting nitride in 2 of 10 that did, and only from 450 °C. Of 28 that gave an oxide, another nitride or nothing, it wrongly grew the conductor in 11 (4 with that crowding), and nothing in 14. With O₂ or O₃ as the only co-reactant, all 12 processes of Co, Cu, Ni and W really gave oxides, but it gave the metal in 7. It was off by a mean 122 K (23% of the absolute temperature; +89 K with its sign) in 11 lowest reported temperatures of growth, most of all on the nitrides, against 79 K for guessing their median. In 11 temperatures of decomposition, many only bounds and none on Cu or Ni, it was off by 264 K (51%; +264 K), or 135 K (26%; +84 K) with graphite, against 66 K. Those figures count as 650 °C the 2 that didn't grow below that, and the 7 that didn't decompose (1 with graphite).", "Against the tabulated enthalpies of 26 whole reactions of 12 precursors (halides, carbonyls and RuO₄), for each molecule of precursor, the mean absolute error was 1.57 eV (47% of the mean size) in rev-vdW-DF2, 1.59 (47%) in r²SCAN+rVV10, 1.94 (57%) in optB88-vdW and 1.76 (52%) in RPBE. Every one was too far uphill in every method, so the methods' spread doesn't show this error. VASP repeated three of them in all but RPBE, and was a further 0.05 to 0.36 eV uphill (2% to 13% of the error). In rev-vdW-DF2, 93 differences between them of over 0.3 eV (5.1 on average) were 15% off, and 95% had the right sign. So rev-vdW-DF2 missed our pass mark (0.5 eV and 15%). For 3 that burn two precursors' ligands, the mean absolute error was 5.53 eV (8.9% of the mean size) in rev-vdW-DF2, 4.46 (7.1%) in r²SCAN+rVV10, 5.67 (9.1%) in optB88-vdW and 4.88 (7.8%) in RPBE. So rev-vdW-DF2 missed our pass mark (the same).", "Against 15 barriers of small molecules on Ru, Rh, Ir and NiAl, derived from measurements (three are those of functionals that match molecular beams, one of them RPBE), the mean absolute error was 0.41 eV (46% of the mean size) in rev-vdW-DF2, 0.50 (55%) in r²SCAN+rVV10, 0.35 (39%) in optB88-vdW and 0.16 (18%) in RPBE. On average rev-vdW-DF2 put the 7 from the gas 0.56 eV (77%) too low, the 5 splittings on the surface 0.29 eV (31%) too low and the 3 recombinations 0.28 eV (22%) too high. In rev-vdW-DF2, 29 differences between them of over 0.2 eV (0.87 on average) were 58% off, and 86% had the right sign. So rev-vdW-DF2 missed our pass mark (0.2 eV and 25%, with differences under 50% off and 85% right in sign). RPBE met it. Trends between faces are barely tested. No measured case had a halogen, a precursor or a large ligand, or was on Mo or a silicide.", "Against 9 binding energies of H, O and small molecules on Ru, Rh and Ir, derived from measurements, the mean absolute error was 0.33 eV (29% of the mean size) in rev-vdW-DF2, 0.49 (43%) in r²SCAN+rVV10, 0.33 (29%) in optB88-vdW and 0.29 (25%) in RPBE. In rev-vdW-DF2, all of them were too strong. RPBE's error is mostly that of NH₃ and two alkanes, which it binds too weakly or not at all. In rev-vdW-DF2, 7 differences between them of over 0.2 eV (0.61 on average) were 25% off, and 100% had the right sign. So rev-vdW-DF2 missed our pass mark (0.2 eV and 25%, with differences under 50% off and 85% right in sign). Trends between faces are barely tested. No measured case had a halogen, a precursor or a large ligand, or was on Mo or a compound."], "this_network": {"fragments": 34, "steps": {"with a saddle": 32, "with no saddle on their lowest proposed path": 1, "with an estimated top": 1, "dropped, since a fragment of theirs falls apart by itself": 1, "left out for want of a value": 1}, "layers": 9, "left_out": ["Mo(PF3)3* → Mo(PF3)2* + PF3*"]}, "how_steps_are_given": "Each functional's list is the reaction energy and the barrier (electronic, in eV), and log10 of the rate constant per second at 200, 300 and 400 °C. All are for the bare face, and count from reactants that lie apart, so crowding changes them. A rate is the constant times each reactant's coverage, and a landing's is for one site at its dose's pressure. The bonds and the prefactor are rev-vdW-DF2's, and the prefactor goes with the electronic barrier at 300 °C. The lists of fastest steps rank only scissions, chosen transfers and desorption, and not additions or most other reverse steps, which may be faster.", "cycle": {"no_result": "The steps that have a value don't close into a cycle that gives only the film and gases."}, "competing_reactions": {"fastest_steps_of_each_reactant_and_ligand": {"Mo(PF3)6*": [{"step": "Mo(PF3)6* → Mo(PF3)6(g)", "rev-vdW-DF2": [0.48, 0.48, 13.0, 13.1, 13.1], "r²SCAN+rVV10": [0.59, 0.59, 12.0, 12.9, 13.1], "optB88-vdW": [0.69, 0.69, 11.0, 12.0, 12.8], "RPBE": [-0.26, 0.0, 13.0, 13.1, 13.1], "log10_prefactor": 17.3}, {"step": "Mo(PF3)6* → Mo(PF3)5* + PF3*", "rev-vdW-DF2": [-0.85, 1.34, -0.8, 1.7, 3.4], "r²SCAN+rVV10": [-1.07, 1.42, -1.6, 1.0, 2.9], "optB88-vdW": [-0.8, 1.23, 0.4, 2.7, 4.3], "RPBE": [0.47, 1.61, -3.6, -0.6, 1.4], "bonds_at_the_saddle": "Mo–P 3.77 Å", "log10_prefactor": 13.5}], "SiH4*": [{"step": "SiH4* → SiH3* + H*, with no saddle by assumption", "note": "Many starts of SiH4* fell apart as they relaxed on the learned potential PET-MAD, so the simulation lets it split and rejoin with no saddle, beside any path that has one. DFT didn't test that.", "reaction_energy_eV": {"rev-vdW-DF2": -0.72, "r²SCAN+rVV10": -0.73, "optB88-vdW": -0.76, "RPBE": -0.71}}, {"step": "SiH4* → SiH3* + H*", "note": "Its top isn't a converged saddle, but is held where a learned potential's was.", "rev-vdW-DF2": [-0.72, 0.2, 10.9, 11.3, 11.6], "r²SCAN+rVV10": [-0.73, 0.23, 10.6, 11.1, 11.4], "optB88-vdW": [-0.76, 0.16, 11.4, 11.7, 11.9], "RPBE": [-0.71, 0.22, 10.7, 11.1, 11.4], "log10_prefactor": 13.1}, {"step": "SiH4* → SiH4(g)", "rev-vdW-DF2": [1.12, 1.12, 4.3, 6.3, 7.6], "r²SCAN+rVV10": [1.26, 1.26, 2.8, 5.1, 6.6], "optB88-vdW": [1.0, 1.0, 5.6, 7.3, 8.5], "RPBE": [0.52, 0.52, 10.7, 11.6, 12.2], "log10_prefactor": 16.1}], "H2*": [{"step": "H2* → H2(g)", "rev-vdW-DF2": [0.06, 0.06, 11.4, 11.4, 11.3], "r²SCAN+rVV10": [0.05, 0.05, 11.5, 11.4, 11.4], "optB88-vdW": [0.07, 0.07, 11.3, 11.2, 11.2], "RPBE": [-0.01, 0.0, 12.2, 12.0, 11.8], "log10_prefactor": 11.9}, {"step": "H2* → 2 H*", "note": "Its top is the highest of several saddles.", "rev-vdW-DF2": [-1.01, 0.17, 9.3, 9.6, 9.8], "r²SCAN+rVV10": [-1.17, 0.12, 9.8, 10.1, 10.2], "optB88-vdW": [-0.96, 0.18, 9.2, 9.5, 9.8], "RPBE": [-0.86, 0.25, 8.5, 8.9, 9.2], "bonds_at_the_saddle": "H–H 0.76 Å", "log10_prefactor": 11.1}], "PF3*": [{"step": "PF3* → PF3(g)", "rev-vdW-DF2": [1.23, 1.23, 4.4, 6.5, 7.9], "r²SCAN+rVV10": [1.5, 1.5, 1.5, 4.1, 5.9], "optB88-vdW": [1.23, 1.23, 4.4, 6.4, 7.9], "RPBE": [0.61, 0.61, 11.0, 12.0, 12.6], "log10_prefactor": 17.3}, {"step": "PF3* → PF2* + F*", "rev-vdW-DF2": [-1.05, 0.84, 3.8, 5.3, 6.4], "r²SCAN+rVV10": [-1.02, 0.93, 2.8, 4.5, 5.7], "optB88-vdW": [-1.05, 0.88, 3.4, 5.0, 6.1], "RPBE": [-1.06, 0.87, 3.5, 5.0, 6.2], "bonds_at_the_saddle": "P–F 1.93 Å", "log10_prefactor": 12.7}]}, "by_thermodynamics": {"about": "Each reactant's most favourable overall reaction by itself or with the film, whatever its rate, among the calculated solids and this network's gases, by rev-vdW-DF2's free energy at 300 °C.", "Mo(PF3)6": {"reaction": "17/8 Mo5Si3(s) + Mo(PF3)6(g) → 15/8 Mo3Si(s) + 6 MoP(s) + 9/2 SiF4(g)", "electronic energy, and free energy at 200, 300 and 400 °C with each gas at 1 bar, in eV": {"rev-vdW-DF2": [-16.1, -18.45, -18.89, -19.32], "r²SCAN+rVV10": [-16.38, -18.72, -19.16, -19.6], "optB88-vdW": [-16.5, -18.85, -19.29, -19.72], "RPBE": [-15.41, -17.76, -18.2, -18.63]}, "agreement": "The functionals agree on the sign at 300 °C, where they differ by up to 1.09 eV, or 6% of its mean size."}, "SiH4": {"reaction": "1/7 Mo5Si3(s) + SiH4(g) → 5/7 MoSi2(s) + 2 H2(g)", "electronic energy, and free energy at 200, 300 and 400 °C with each gas at 1 bar, in eV": {"rev-vdW-DF2": [-0.77, -1.26, -1.35, -1.44], "r²SCAN+rVV10": [-0.77, -1.25, -1.34, -1.44], "optB88-vdW": [-0.55, -1.04, -1.13, -1.22], "RPBE": [-0.56, -1.04, -1.13, -1.23]}, "agreement": "The functionals agree on the sign at 300 °C, where they differ by up to 0.22 eV, or 18% of its mean size."}, "H2": "none"}, "decomposition_in_the_gas": {"method": "Single points in Gaussian bases in our DFT code, on PBE0-D3(BJ) structures, for the single steps that a search with the learned potential OrbMol-v2 found likeliest. Saddles have transition-state theory's rates, and bonds that break without one a ceiling, from rejoining at every collision. The rates are for 10 Pa of the vapour in 100 Pa of N2, and are forward ones alone, so less is lost where the products rejoin. Surfaces, chains and routes of several steps aren't counted, and can be far faster. Against 5 measured rates of silanes' and aluminium alkyls' eliminations at high pressure, the rates were off by a mean factor of 18.1 in ωB97M-V, 19.8 in PBE0-D3(BJ) and 86.0 in r²SCAN-D4. As free-energy barriers, in ωB97M-V, 8 differences between them of over 0.2 eV (0.68 on average) were 29% off, and 100% had the right sign. So ωB97M-V missed our pass mark (tenfold, with differences under 50% off and 85% right in sign). No transition metal's rate was checked, nor the slowing at low pressure. These rates aren't in the simulation.", "Mo(PF3)6": {"fastest_at_400_°C": "Mo(PF3)6 → Mo(PF3)5 + PF3", "log10 of a ceiling on the calculated channels' forward rate per second at 200, 300 and 400 °C": {"ωB97M-V": [0.9, 4.5, 6.5], "PBE0-D3(BJ)": [0.1, 3.7, 6.2], "r²SCAN-D4": [0.7, 4.3, 6.5], "ωB97M(2)": [-0.1, 3.6, 6.1]}}, "SiH4": {"fastest_at_400_°C": "SiH4 → SiH2 + H2", "doubts": ["This molecule is one of the check's. At 837 °C and high pressure, ωB97M-V's rate for single molecules is 7.4 times too slow."], "log10 of the calculated channels' forward rate per second at 200, 300 and 400 °C": {"ωB97M-V": [-13.9, -9.4, -6.3], "PBE0-D3(BJ)": [-14.8, -10.2, -6.9], "r²SCAN-D4": [-15.2, -10.5, -7.2], "ωB97M(2)": [-14.9, -10.2, -7.0], "CCSD(T)": [-14.4, -9.8, -6.7]}}, "H2": {"fastest_at_400_°C": "H2 → 2 H", "log10 of a ceiling on the calculated channels' forward rate per second at 200, 300 and 400 °C": {"ωB97M-V": [-39.8, -31.6, -25.8], "PBE0-D3(BJ)": [-38.0, -30.1, -24.5], "r²SCAN-D4": [-39.4, -31.3, -25.6], "ωB97M(2)": [-39.8, -31.6, -25.8], "CCSD(T)": [-40.2, -31.9, -26.1]}}}}, "simulated_growth": {"no_result": "Whether it grows is unknown, since a step or a species that a cycle may need has no value."}}